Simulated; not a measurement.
{"series": "Ions by the loss of Me from AlMeBrₙ, in the gas", "what_changes": "the number of Br ligands, n", "about": "These values are gathered from the members' own records, and the series may have further members that aren't given here. A pair of members is compared in the methods that have both. The methods disagree on it if two put it in opposite orders, each by more than any stated margin, and it's otherwise too close to tell if one is within that margin. Signs are counted likewise. A percentage is null where the mean size is within the margin. Agreement between methods doesn't show that they're right.", "quantities": [{"quantity": "the threshold at 0 K of dissociative attachment, with the electron on what is lost, in eV", "methods_and_checks": ["A threshold is the least energy that an electron has to bring for the parts at rest, with no barrier or resonance calculated, and a negative one means that the step gives out energy. Single points in PySCF, in a triple-zeta basis with diffuse functions (quadruple zeta for CCSD(T)), on ωB97X-D3(BJ) structures, with a shared spin–orbit shift and, unless the value is vertical, zero-point energy. A member may never have been made. Each ion has the lowest form that any start reached. Other isomers weren't searched for, and may lie lower. Thresholds of attachment aren't checked against measurements."], "members": [{"member": "e⁻ + AlMe → Al + CH3⁻", "ωB97M-V": 3.07, "PBE0-D3(BJ)": 3.01, "r²SCAN-D4": 2.93, "B2GP-PLYP-D3(BJ)": 3.01, "CCSD(T)": 2.99}, {"member": "e⁻ + AlMeBr → AlBr + CH3⁻", "ωB97M-V": 1.29, "PBE0-D3(BJ)": 1.65, "r²SCAN-D4": 1.74, "B2GP-PLYP-D3(BJ)": 1.49, "CCSD(T)": 1.38}, {"member": "e⁻ + AlMeBr2 → AlBr2 + CH3⁻", "ωB97M-V": 3.53, "PBE0-D3(BJ)": 3.43, "r²SCAN-D4": 3.34, "B2GP-PLYP-D3(BJ)": 3.46, "CCSD(T)": 3.46}], "agreement": {"margin": 0.05, "all methods": {"on_each_member's_sign": {"agree": 3, "disagree": 0}, "on_each_pair's_order": {"agree": 3, "disagree": 0}}, "PBE0-D3(BJ) against ωB97M-V": {"on_each_member's_sign": {"agree": 3, "disagree": 0}, "on_each_pair's_order": {"agree": 3, "disagree": 0}, "mean_difference": 0.0667, "mean_absolute_difference_as_percent_of_the_mean_size": 6.6, "mean_absolute_difference_in_changes_between_members_as_percent_of_their_mean_size": 20.5}, "r²SCAN-D4 against ωB97M-V": {"on_each_member's_sign": {"agree": 3, "disagree": 0}, "on_each_pair's_order": {"agree": 3, "disagree": 0}, "mean_difference": 0.04, "mean_absolute_difference_as_percent_of_the_mean_size": 9.9, "mean_absolute_difference_in_changes_between_members_as_percent_of_their_mean_size": 28.6}, "B2GP-PLYP-D3(BJ) against ωB97M-V": {"on_each_member's_sign": {"agree": 3, "disagree": 0}, "on_each_pair's_order": {"agree": 3, "disagree": 0}, "mean_difference": 0.0233, "mean_absolute_difference_as_percent_of_the_mean_size": 4.2, "mean_absolute_difference_in_changes_between_members_as_percent_of_their_mean_size": 12.1}, "CCSD(T) against ωB97M-V": {"on_each_member's_sign": {"agree": 3, "disagree": 0}, "on_each_pair's_order": {"agree": 3, "disagree": 0}, "mean_difference": -0.02, "mean_absolute_difference_as_percent_of_the_mean_size": 3.0, "mean_absolute_difference_in_changes_between_members_as_percent_of_their_mean_size": 7.6}}}, {"quantity": "the threshold at 0 K of dissociative ionisation, in eV", "methods_and_checks": ["A threshold is the least energy that an electron has to bring for the parts at rest, with no barrier or resonance calculated, and a negative one means that the step gives out energy. Single points in PySCF, in a triple-zeta basis with diffuse functions (quadruple zeta for CCSD(T)), on ωB97X-D3(BJ) structures, with a shared spin–orbit shift and, unless the value is vertical, zero-point energy. A member may never have been made. Each ion has the lowest form that any start reached. Other isomers weren't searched for, and may lie lower. The check that follows covers only the members that are marked as within it. On 16 measured thresholds of dissociative ionisation (of halomethanes, three hydrides and three carbonyls), ωB97M-V is off by a mean of 0.25 eV (2.1%), which passes the limit of 3% that was set beforehand, as do its trends."], "members": [{"member": "e⁻ + AlMe → Al⁺ + CH3 + 2 e⁻", "ωB97M-V": 8.78, "PBE0-D3(BJ)": 9.02, "r²SCAN-D4": 8.96, "B2GP-PLYP-D3(BJ)": 8.85, "CCSD(T)": 9.01}, {"member": "e⁻ + AlMeBr → AlBr⁺ + CH3 + 2 e⁻", "ωB97M-V": 10.44, "PBE0-D3(BJ)": 10.52, "r²SCAN-D4": 10.41, "B2GP-PLYP-D3(BJ)": 10.39, "CCSD(T)": 10.5}, {"member": "e⁻ + AlMeBr2 → AlBr2⁺ + CH3 + 2 e⁻", "ωB97M-V": 11.07, "PBE0-D3(BJ)": 11.01, "r²SCAN-D4": 10.9, "B2GP-PLYP-D3(BJ)": 10.94, "CCSD(T)": 11.06}], "agreement": {"margin": 0.05, "all methods": {"on_each_member's_sign": {"agree": 3, "disagree": 0}, "on_each_pair's_order": {"agree": 3, "disagree": 0}}, "PBE0-D3(BJ) against ωB97M-V": {"on_each_member's_sign": {"agree": 3, "disagree": 0}, "on_each_pair's_order": {"agree": 3, "disagree": 0}, "mean_difference": 0.0867, "mean_absolute_difference_as_percent_of_the_mean_size": 1.3, "mean_absolute_difference_in_changes_between_members_as_percent_of_their_mean_size": 13.1}, "r²SCAN-D4 against ωB97M-V": {"on_each_member's_sign": {"agree": 3, "disagree": 0}, "on_each_pair's_order": {"agree": 3, "disagree": 0}, "mean_difference": -0.00667, "mean_absolute_difference_as_percent_of_the_mean_size": 1.3, "mean_absolute_difference_in_changes_between_members_as_percent_of_their_mean_size": 15.3}, "B2GP-PLYP-D3(BJ) against ωB97M-V": {"on_each_member's_sign": {"agree": 3, "disagree": 0}, "on_each_pair's_order": {"agree": 3, "disagree": 0}, "mean_difference": -0.0367, "mean_absolute_difference_as_percent_of_the_mean_size": 0.8, "mean_absolute_difference_in_changes_between_members_as_percent_of_their_mean_size": 8.7}, "CCSD(T) against ωB97M-V": {"on_each_member's_sign": {"agree": 3, "disagree": 0}, "on_each_pair's_order": {"agree": 3, "disagree": 0}, "mean_difference": 0.0933, "mean_absolute_difference_as_percent_of_the_mean_size": 1.0, "mean_absolute_difference_in_changes_between_members_as_percent_of_their_mean_size": 10.5}}}, {"quantity": "the threshold at 0 K of dissociative attachment, with the electron on what remains, in eV", "methods_and_checks": ["A threshold is the least energy that an electron has to bring for the parts at rest, with no barrier or resonance calculated, and a negative one means that the step gives out energy. Single points in PySCF, in a triple-zeta basis with diffuse functions (quadruple zeta for CCSD(T)), on ωB97X-D3(BJ) structures, with a shared spin–orbit shift and, unless the value is vertical, zero-point energy. A member may never have been made. Each ion has the lowest form that any start reached. Other isomers weren't searched for, and may lie lower. Thresholds of attachment aren't checked against measurements."], "members": [{"member": "e⁻ + AlMe → Al⁻ + CH3", "ωB97M-V": 2.8, "PBE0-D3(BJ)": 2.43, "r²SCAN-D4": 2.22, "B2GP-PLYP-D3(BJ)": 2.66, "CCSD(T)": 2.61}, {"member": "e⁻ + AlMeBr → AlBr⁻ + CH3", "ωB97M-V": 1.21, "PBE0-D3(BJ)": 1.18, "r²SCAN-D4": 1.16, "B2GP-PLYP-D3(BJ)": 1.22, "CCSD(T)": 1.15}, {"member": "e⁻ + AlMeBr2 → AlBr2⁻ + CH3", "ωB97M-V": 1.0, "PBE0-D3(BJ)": 0.98, "r²SCAN-D4": 0.97, "B2GP-PLYP-D3(BJ)": 1.01, "CCSD(T)": 1.01}], "agreement": {"margin": 0.05, "all methods": {"on_each_member's_sign": {"agree": 3, "disagree": 0}, "on_each_pair's_order": {"agree": 3, "disagree": 0}}, "PBE0-D3(BJ) against ωB97M-V": {"on_each_member's_sign": {"agree": 3, "disagree": 0}, "on_each_pair's_order": {"agree": 3, "disagree": 0}, "mean_difference": -0.14, "mean_absolute_difference_as_percent_of_the_mean_size": 8.4, "mean_absolute_difference_in_changes_between_members_as_percent_of_their_mean_size": 19.4}, "r²SCAN-D4 against ωB97M-V": {"on_each_member's_sign": {"agree": 3, "disagree": 0}, "on_each_pair's_order": {"agree": 3, "disagree": 0}, "mean_difference": -0.22, "mean_absolute_difference_as_percent_of_the_mean_size": 13.2, "mean_absolute_difference_in_changes_between_members_as_percent_of_their_mean_size": 30.6}, "B2GP-PLYP-D3(BJ) against ωB97M-V": {"on_each_member's_sign": {"agree": 3, "disagree": 0}, "on_each_pair's_order": {"agree": 3, "disagree": 0}, "mean_difference": -0.04, "mean_absolute_difference_as_percent_of_the_mean_size": 3.2, "mean_absolute_difference_in_changes_between_members_as_percent_of_their_mean_size": 8.3}, "CCSD(T) against ωB97M-V": {"on_each_member's_sign": {"agree": 3, "disagree": 0}, "on_each_pair's_order": {"agree": 3, "disagree": 0}, "mean_difference": -0.08, "mean_absolute_difference_as_percent_of_the_mean_size": 5.2, "mean_absolute_difference_in_changes_between_members_as_percent_of_their_mean_size": 11.1}}}]}